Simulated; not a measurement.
{"formula": "Ba2CaTe2", "space_group": "P4/mbm", "property": "Bader charges", "method": {"name": "r²SCAN+rVV10, with Bader's analysis of the density", "program": "our DFT code", "known_error": "In our tests on over 100 crystals, our DFT code's and VASP's mean charges of an element differed by 0.01 e in the median, and by about 0.3 e at most, in perchlorates, where our DFT code's match a calculation with all the electrons."}, "notes": ["A Bader charge is not an oxidation state: in a salt it's usually smaller, and in an alloy it also counts how the atoms share the space.", "Our own script averages the atoms' charges, and gives any maximum of the density on a bond between two like atoms of a non-metal or metalloid to those atoms.", "Electrons between the atoms, as in an electride, count as an atom's unless the density has a maximum there.", "The values leave out spin–orbit coupling."], "caution": "The crystal's structure or ground state is in some doubt; see the notes after the results.", "structure": {"cell": {"a": 8.926, "c": 4.787}, "sites": [["Ba", "4g", 0.1501, 0.6501, 0], ["Ca", "2b", 0, 0, 0.5], ["Te", "4h", 0.3419, 0.8419, 0.5]], "relaxed_in": "r²SCAN+rVV10", "starting_structure": "a calculated one from the Alexandria database"}, "values": {"mean_charges_e": {"Ba": 1.21, "Ca": 0.59, "Te": -1.51}, "mean_basin_volumes_Å3": {"Ba": 30.3, "Ca": 32.8, "Te": 48.6}}, "ground_state": {"method": "r²SCAN+rVV10", "program": "our DFT code", "energy_above_hull_meV_per_atom": 71, "magnetic_order": "none"}, "notes_on_the_results": {"notes": ["The remaining notes are on the crystal's structure and ground state.", "The ground state's bands, in r²SCAN+rVV10, touch or overlap only slightly, and that functional can close a real gap."]}, "run_times": {"this_property": ["Our DFT code, r²SCAN+rVV10 single point with Bader charges (10 atoms, 224 k-points): 59 s on 4 vCPUs (Intel Xeon)."]}}